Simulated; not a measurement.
{"series": "Core levels after a step on Si(100)-(2×1), with one H on each dimer atom: M(acac)₂ binds at Si–H and loses acac as Hacac", "what_changes": "the central atom M", "about": "These values are gathered from the members' own records, and the series may have further members that aren't given here. A pair of members is compared in the methods that have both. The methods disagree on it if two put it in opposite orders, each by more than any stated margin, and it's otherwise too close to tell if one is within that margin. Signs are counted likewise. A percentage is null where the mean size is within the margin. Agreement between methods doesn't show that they're right.", "quantities": [{"quantity": "O 1s binding energy from the clean face's vacuum level, in eV", "methods_and_checks": ["Plane-wave PAW DFT in VASP 6.6.1, as the difference of total energies with and without a core hole, corrected on a surface for the hole's periodic images. Each functional takes the same structure, which r²SCAN+rVV10 in our DFT code relaxed, mostly from a learned potential's proposal. Each element's binding energies are tied to one measured line, so the functionals' agreement on their size shows little, and it's their changes between members that test them. The runs have a frozen core, and on our test molecules r²SCAN's 2p shifts of Al, Si, P and S were on average 6 to 7% larger than all-electron PySCF's, by up to 0.6 eV, and some metals' were off by as large a share or more. A small shift whose initial- and final-state parts nearly cancel can be off by a larger one. A member with unlike atoms of an element gives the sort that its note names. Unless the quantity names an element, that atom can be of another element from one member to the next, as the one that binds comes first. Outside metals each face has its own zero, its vacuum level, so a change of binding energy between faces includes that of their potentials, and spectra wouldn't show it as it stands. Members can differ in their site and coverage, and their own records have the known errors."], "members": [{"member": "Cu", "note": "1s of O in C5H7CuO2, bonded to C and Cu; its sort is unchecked against measurements", "r²SCAN": 535.77, "HSE06": 535.61, "PBEsol": 535.87}, {"member": "Ni", "note": "1s of O in C5H7NiO2, bonded to C and Ni; its sort is unchecked against measurements", "r²SCAN": 535.8, "HSE06": 535.73, "PBEsol": 535.87}], "agreement": {"margin": 0.1, "all methods": {"on_each_member's_sign": {"agree": 2, "disagree": 0}, "on_each_pair's_order": {"agree": 0, "disagree": 0, "too_close_to_tell": 1}}, "HSE06 against r²SCAN": {"on_each_member's_sign": {"agree": 2, "disagree": 0}, "on_each_pair's_order": {"agree": 0, "disagree": 0, "too_close_to_tell": 1}, "mean_difference": -0.115, "mean_absolute_difference_as_percent_of_the_mean_size": 0.0, "mean_absolute_difference_in_changes_between_members_as_percent_of_their_mean_size": null}, "PBEsol against r²SCAN": {"on_each_member's_sign": {"agree": 2, "disagree": 0}, "on_each_pair's_order": {"agree": 0, "disagree": 0, "too_close_to_tell": 1}, "mean_difference": 0.085, "mean_absolute_difference_as_percent_of_the_mean_size": 0.0, "mean_absolute_difference_in_changes_between_members_as_percent_of_their_mean_size": null}}}, {"quantity": "C 1s binding energy from the clean face's vacuum level, in eV", "methods_and_checks": ["Plane-wave PAW DFT in VASP 6.6.1, as the difference of total energies with and without a core hole, corrected on a surface for the hole's periodic images. Each functional takes the same structure, which r²SCAN+rVV10 in our DFT code relaxed, mostly from a learned potential's proposal. Each element's binding energies are tied to one measured line, so the functionals' agreement on their size shows little, and it's their changes between members that test them. The runs have a frozen core, and on our test molecules r²SCAN's 2p shifts of Al, Si, P and S were on average 6 to 7% larger than all-electron PySCF's, by up to 0.6 eV, and some metals' were off by as large a share or more. A small shift whose initial- and final-state parts nearly cancel can be off by a larger one. A member with unlike atoms of an element gives the sort that its note names. Unless the quantity names an element, that atom can be of another element from one member to the next, as the one that binds comes first. Outside metals each face has its own zero, its vacuum level, so a change of binding energy between faces includes that of their potentials, and spectra wouldn't show it as it stands. Members can differ in their site and coverage, and their own records have the known errors."], "members": [{"member": "Cu", "note": "1s of C in C5H7CuO2, bonded to O and 2 C; its own record has a doubt; its sort is unchecked against measurements. Its energy was slow to settle, probably as electrons drifted into a level that the hole pulls down, so every functional's value may include some or all of that transfer. Its values, but for PBEsol's, are from a second start, which stops sooner, with less transfer of electrons, and where a transfer is real the first may be the better.", "HSE06": 291.26, "PBEsol": 291.09}, {"member": "Ni", "note": "1s of C in C5H7NiO2, bonded to O and 2 C; its own record has a doubt; its sort is unchecked against measurements. Its energy was slow to settle, probably as electrons drifted into a level that the hole pulls down, so every functional's value may include some or all of that transfer.", "HSE06": 291.06, "PBEsol": 290.7}]}, {"quantity": "shift from the substrate's own line, of a surface atom that the species has changed, in eV", "methods_and_checks": ["Plane-wave PAW DFT in VASP 6.6.1, as the difference of total energies with and without a core hole, corrected on a surface for the hole's periodic images. Each functional takes the same structure, which r²SCAN+rVV10 in our DFT code relaxed, mostly from a learned potential's proposal. Each element's binding energies are tied to one measured line, so the functionals' agreement on their size shows little, and it's their changes between members that test them. The runs have a frozen core, and on our test molecules r²SCAN's 2p shifts of Al, Si, P and S were on average 6 to 7% larger than all-electron PySCF's, by up to 0.6 eV, and some metals' were off by as large a share or more. A small shift whose initial- and final-state parts nearly cancel can be off by a larger one. A member with unlike atoms of an element gives the sort that its note names. Unless the quantity names an element, that atom can be of another element from one member to the next, as the one that binds comes first. Outside metals each face has its own zero, its vacuum level, so a change of binding energy between faces includes that of their potentials, and spectra wouldn't show it as it stands. Members can differ in their site and coverage, and their own records have the known errors."], "members": [{"member": "Cu", "note": "2p3/2 of surface Si bonded to 3 Si, and to Cu of the species; its sort is unchecked against measurements", "r²SCAN": -0.14, "HSE06": -0.08, "PBEsol": -0.12}, {"member": "Ni", "note": "2p3/2 of surface Si bonded to 3 Si, and to Ni of the species; its sort is unchecked against measurements", "r²SCAN": -0.08, "HSE06": -0.06, "PBEsol": -0.04}], "agreement": {"margin": 0.1, "all methods": {"on_each_member's_sign": {"agree": 0, "disagree": 0, "too_close_to_tell": 2}, "on_each_pair's_order": {"agree": 0, "disagree": 0, "too_close_to_tell": 1}}, "HSE06 against r²SCAN": {"on_each_member's_sign": {"agree": 0, "disagree": 0, "too_close_to_tell": 2}, "on_each_pair's_order": {"agree": 0, "disagree": 0, "too_close_to_tell": 1}, "mean_difference": 0.04, "mean_absolute_difference_as_percent_of_the_mean_size": 36.4, "mean_absolute_difference_in_changes_between_members_as_percent_of_their_mean_size": null}, "PBEsol against r²SCAN": {"on_each_member's_sign": {"agree": 1, "disagree": 0, "too_close_to_tell": 1}, "on_each_pair's_order": {"agree": 0, "disagree": 0, "too_close_to_tell": 1}, "mean_difference": 0.03, "mean_absolute_difference_as_percent_of_the_mean_size": 27.3, "mean_absolute_difference_in_changes_between_members_as_percent_of_their_mean_size": null}}}]}